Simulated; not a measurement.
{"formula": "K3CuCl5", "space_group": "Ibam", "property": "band gap", "method": {"name": "HSE06, without phonons or spin–orbit coupling", "program": "dft", "known_error": "In our tests on 44 magnetic insulators of 3d metals, HSE06 missed the measured gap, mostly an edge of absorption, by 0.7 eV on average, and was usually too wide."}, "notes": ["The least direct gap is taken within one spin.", "HSE06's band edges were sought on its k-mesh, at points where the ground state's bands lie at or near their edges, and where its own levels pointed to a narrower gap. So a place that symmetry doesn't fix is usually taken from those bands, and is only rough.", "Coordinates of k are in the reciprocal axes of the conventional cell.", "The remaining notes are on the crystal's structure and ground state.", "r²SCAN+rVV10 can choose the wrong magnetic order, or give one to a crystal that really has none."], "caution": "The crystal's structure or ground state is in some doubt; see the notes after the results.", "structure": {"cell": {"a": 8.071, "b": 8.436, "c": 14.087}, "sites": [["K", "4a", 0, 0, 0.25], ["K", "8j", 0.1635, 0.3398, 0], ["Cu", "4b", 0.5, 0, 0.25], ["Cl", "4c", 0, 0, 0], ["Cl", "16k", 0.1275, 0.3379, 0.3512]], "relaxed_in": "r²SCAN+rVV10", "starting_structure": "a calculated one from the Alexandria database"}, "values": {"band_gap_eV": 2.25, "gap_type": "indirect, but nearly direct", "valence_top_at": "Γ", "conduction_bottom_at": "near k = (0.42, 0, 0)", "least_direct_gap_eV": 2.27, "least_direct_gap_at": "zone-boundary point k = (0, 0, 1)", "sizes_of_the_largest_moments_within_atomic_spheres_μB": {"Cu": 0.69}}, "ground_state": {"method": "r²SCAN+rVV10", "program": "dft", "energy_above_hull_meV_per_atom": 31, "band_gap_eV": 0.64, "magnetic_order": "ferromagnetic", "kind_of_order_is_decided_in_this_method": false}, "notes_on_the_results": {"notes": ["Both edges belong to the minority spin.", "The remaining notes are on the crystal's structure and ground state.", "The crystal's relaxation began in space group I4/mcm with 18 atoms in the primitive cell, and didn't keep that symmetry.", "The magnetic order is undecided, since the lowest states are too close to rank with confidence."]}, "run_times": {"this_property": ["HSE06 single point with band energies (18 atoms, 16 k-points, bands at 9 k-points, spin-polarised): 2.0 min on 16 vCPUs (AMD EPYC)."]}}